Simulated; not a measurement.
{"material": "amorphous SiO₂/largely crystalline HfO₂ with an oxide layer of Ho, at 3.6×10¹⁴ cations/cm²", "family": "thinner and thicker dipole layers between amorphous silica and largely crystalline hafnia", "design": {"dopant": "Ho", "codopant": null, "share": 50, "cations": 4}, "added_cations_1e14_per_cm2": {"Ho": 3.63}, "method": "Learned potentials made this structure. NEP89 quenched the two films, and PET-MAD relaxed them, and then, with every mass set to 25 u, melted the middle of the stack at 5000 K, held it at 3200 K for 4.5 ps, cooled it to 1400 K in 9 ps and then to 100 K, and relaxed it. r²SCAN in our DFT code at 500 eV (PAW, Γ point, dipole correction) then relaxed it for up to 12 steps, towards 0.12 eV/Å. Atoms tagged 0 stayed where the potentials put them, and those tagged 2 moved as one body. The undoped stacks' and crystalline oxides' values were calculated beforehand in our DFT code, with the same PAW files. A threshold shift is the vacuum step of a blank, which is the same stack with a layer of HfO₂, less this stack's. The learned potential is poor for open 4f shells, so it melted Y in place of Ho, and only the DFT relaxation tells the two apart. There Ho is trivalent, with its 4f electrons held in the core, so their levels are left out of the gap. The blank's layer has as many cations as this one. What HSE06 adds to the blank is taken from a blank with eight. No cell was tested for whether bonds still join the silica to the hafnia.", "check_against_measurements": "At this dose the method failed its check. With La, Al and Y, mean shifts from the blank were 0.165 V off, where predicting no shift gives 0.166, though the three came out in the measured order. From the stack with no layer, which wasn't the check's zero, they were 0.05 V off. The measured values were interpolated or scaled from other doses, and the other elements and quantities are unchecked at this one. No measured shift was compared for Ho.", "limits": "There is no silicon channel, gate metal or fixed charge, and the layer was put at the interface by hand. The potentials have no explicit long-range electrostatics. PET-MAD's energies favour large dipoles more than r²SCAN's do, so it probably exaggerates differences between layers. The slab's free faces can set its gap. The melt's height is fixed by an assumed volume for each oxide, which the added thickness mostly repeats.", "note": "This is one small glass. Its step scatters from glass to glass by 0.6 to 1.2 V, depending on the layer, so only the mean of many is a prediction. A state's shares are as our DFT code divides it among the atoms, and another division would give other shares.", "caution": "Some of these results are doubtful; see the notes after them.", "zero_of_the_shifts": "The blank only adds HfO₂ to HfO₂, which should shift nothing, yet its vacuum step lies 0.21 ± 0.05 V from that of the stack with no layer, for an unknown cause. So the zero of these shifts is unsure by about that much, and those from the blank were mostly more negative than the measured ones. This layer's mean shift is negative from the blank and positive from the stack with no layer, so the calculation doesn't show which way it moves a threshold.", "threshold_shift_of_all_cells_V": {"mean": -0.063, "standard_error": 0.062, "cells": 128, "mean_from_the_stack_with_no_layer": 0.15}, "r2SCAN": {"vacuum_step_hafnia_less_silica_eV": -0.328, "slab_gap_eV": 4.064, "highest_filled_state_shares": {"O": 0.95, "Si": 0.0, "Hf": 0.05, "Ho": 0.0}, "lowest_empty_state_shares": {"O": 0.6, "Si": 0.08, "Hf": 0.19, "Ho": 0.12}, "threshold_shift_V": -0.755, "largest_force_left_eV_per_angstrom": 0.09, "dopants": {"Ho": {"effective_coordination_number": 4.89, "oxygen_bond_angstrom": 2.22, "share_of_its_oxygens_on_Si": 0.24, "share_of_its_oxygens_on_Hf": 0.76}}, "Si_O_Si_bridges": 45, "oxygens_on_one_Si": 6, "O_O_bonds": 0}, "structure_from_the_learned_potentials": {"cell_angstrom": [10.5, 10.5, 28.0], "elements": "O O Si Si Si Si O Si O O O Si O O O O O O O O Si Si Si Si O O O O O O O Si O O O O O O Si O Si O O O Si Si Si Si O O Si Si Si O O O Si O O O O O O Si Si Si O O O O O O Hf O O O Hf O Hf O O Hf Hf O Hf O O O O Hf O Hf Hf O O O O O O O O O O O O O O O O Hf O O Hf Hf O Hf O O O O Hf Hf Hf O Hf Hf Hf Hf O O O O O O Hf O O O O Hf Hf O O Hf O Ho O O Ho Ho O Ho O O", "tags": "0100001111100111010100100100001000100110110110111110111110110001001100001121112222212221222111221122212121111112122221121212122112112221121121211111111111", "positions_angstrom": [[1.488, 1.186, 6.996], [3.682, 1.292, 10.19], [5.208, 3.607, 6.34], [2.001, 6.512, 8.561], [0.108, 1.765, 7.69], [2.524, 10.424, 6.77], [0.365, 3.743, 11.117], [8.065, 1.09, 11.998], [3.528, 3.256, 11.781], [3.744, 0.963, 13.022], [7.013, 2.339, 12.069], [10.142, 4.735, 7.99], [2.964, 9.984, 8.289], [9.557, 8.697, 10.722], [4.831, 9.562, 10.122], [8.189, 0.476, 13.462], [0.076, 7.246, 5.196], [9.78, 7.778, 13.318], [6.92, 10.474, 6.209], [5.902, 9.363, 12.658], [5.449, 0.636, 6.542], [6.545, 5.991, 6.482], [4.19, 4.688, 11.598], [3.738, 6.014, 6.205], [5.057, 3.62, 7.956], [6.678, 3.881, 9.977], [7.717, 6.801, 5.726], [5.443, 2.107, 5.863], [2.614, 6.814, 5.372], [1.752, 9.341, 5.838], [2.33, 7.2, 9.935], [5.653, 4.68, 9.02], [9.348, 0.839, 7.181], [1.266, 7.563, 7.565], [6.928, 8.146, 10.56], [9.539, 5.99, 7.17], [3.376, 6.123, 7.79], [6.832, 8.127, 14.827], [9.673, 4.813, 10.857], [9.103, 8.836, 6.311], [5.668, 9.057, 14.256], [0.283, 1.739, 9.306], [10.342, 3.314, 7.21], [9.543, 1.629, 11.653], [6.945, 3.876, 11.57], [9.23, 7.217, 6.126], [3.195, 1.686, 11.698], [5.537, 8.692, 11.251], [4.471, 5.146, 10.048], [9.21, 4.575, 9.313], [0.336, 2.143, 10.879], [4.172, 0.146, 9.168], [2.817, 7.163, 11.449], [8.376, 4.606, 11.83], [10.292, 6.265, 11.136], [1.548, 7.918, 12.2], [10.347, 7.722, 11.836], [7.96, 9.428, 8.406], [1.572, 1.466, 11.677], [7.7, 0.109, 10.761], [6.523, 4.466, 5.914], [3.907, 4.44, 5.777], [3.986, 0.092, 6.023], [8.097, 9.195, 10.056], [1.427, 7.761, 5.948], [8.323, 10.082, 6.979], [5.683, 4.639, 12.291], [3.029, 5.705, 12.149], [5.176, 6.732, 6.015], [1.083, 5.178, 8.601], [6.45, 5.825, 8.132], [5.37, 0.556, 8.162], [7.354, 1.553, 18.656], [7.378, 5.114, 16.856], [7.436, 4.243, 20.981], [8.546, 7.983, 17.426], [3.968, 1.164, 15.045], [9.31, 5.588, 19.093], [7.436, 8.024, 22.36], [0.441, 6.778, 20.779], [3.936, 4.249, 20.991], [5.687, 5.36, 21.264], [3.934, 8.027, 22.366], [0.495, 8.542, 18.282], [5.686, 0.116, 21.273], [0.436, 4.248, 20.99], [9.186, 1.478, 22.753], [2.126, 5.194, 14.925], [2.185, 1.483, 22.76], [3.936, 2.779, 22.384], [5.686, 1.48, 22.751], [0.397, 6.504, 18.167], [9.434, 9.736, 17.634], [2.019, 5.631, 19.11], [2.186, 9.175, 22.797], [2.186, 3.928, 22.804], [1.695, 9.405, 15.47], [7.586, 0.141, 17.253], [9.182, 3.924, 22.802], [0.439, 9.502, 20.981], [3.928, 1.53, 20.797], [9.14, 2.768, 18.433], [2.185, 6.733, 22.744], [4.52, 2.914, 15.807], [7.435, 1.526, 20.795], [0.511, 0.634, 17.199], [4.203, 8.483, 14.568], [5.556, 5.6, 18.961], [2.137, 2.079, 15.126], [5.688, 4.051, 17.178], [9.962, 5.862, 16.425], [3.924, 6.778, 20.78], [7.752, 0.918, 15.393], [0.438, 8.025, 22.365], [5.688, 9.171, 22.792], [2.186, 0.121, 21.278], [7.436, 9.498, 20.974], [2.215, 0.288, 19.139], [7.169, 2.567, 16.627], [3.934, 9.502, 20.981], [2.282, 9.317, 17.454], [0.436, 2.778, 22.385], [4.005, 1.315, 18.695], [9.187, 6.728, 22.732], [0.708, 2.033, 18.613], [9.186, 5.359, 21.264], [2.186, 5.365, 21.269], [3.714, 6.517, 18.506], [5.739, 0.328, 19.199], [5.689, 3.925, 22.803], [5.579, 2.78, 18.668], [2.618, 2.743, 18.28], [5.684, 6.731, 22.731], [0.438, 1.53, 20.798], [7.436, 2.776, 22.381], [3.889, 8.437, 18.287], [0.638, 3.614, 17.166], [9.185, 9.169, 22.79], [3.668, 0.363, 16.896], [9.129, 3.843, 16.725], [9.188, 0.115, 21.274], [5.814, 0.133, 14.913], [7.434, 6.772, 20.777], [2.475, 3.838, 16.197], [9.131, 0.357, 19.231], [8.784, 7.571, 15.209], [9.269, 9.884, 15.561], [2.155, 7.169, 16.985], [0.474, 0.686, 14.914], [2.384, 7.332, 14.763], [3.984, 5.129, 16.981], [7.49, 6.574, 18.561], [4.329, 7.676, 11.622], [9.345, 2.298, 15.351]]}, "structure_after_r2SCAN": {"cell_angstrom": [10.5, 10.5, 28.0], "elements": "O O Si Si Si Si O Si O O O Si O O O O O O O O Si Si Si Si O O O O O O O Si O O O O O O Si O Si O O O Si Si Si Si O O Si Si Si O O O Si O O O O O O Si Si Si O O O O O O Hf O O O Hf O Hf O O Hf Hf O Hf O O O O Hf O Hf Hf O O O O O O O O O O O O O O O O Hf O O Hf Hf O Hf O O O O Hf Hf Hf O Hf Hf Hf Hf O O O O O O Hf O O O O Hf Hf O O Hf O Ho O O Ho Ho O Ho O O", "tags": "0100001111100111010100100100001000100110110110111110111110110001001100001121112222212221222111221122212121111112122221121212122112112221121121211111111111", "positions_angstrom": [[1.488, 1.186, 6.996], [3.671, 1.366, 10.081], [5.208, 3.607, 6.34], [2.001, 6.512, 8.561], [0.108, 1.765, 7.69], [2.524, 10.424, 6.77], [0.284, 3.743, 11.127], [8.015, 1.089, 11.967], [3.482, 3.27, 11.74], [3.66, 0.916, 12.858], [6.992, 2.355, 12.06], [10.142, 4.735, 7.99], [2.964, 9.984, 8.289], [9.528, 8.74, 10.736], [4.814, 9.61, 10.168], [8.043, 0.379, 13.382], [0.076, 7.246, 5.196], [9.795, 7.813, 13.34], [6.92, 10.474, 6.209], [5.806, 9.26, 12.681], [5.449, 0.636, 6.542], [6.545, 5.991, 6.482], [4.153, 4.698, 11.577], [3.738, 6.014, 6.205], [5.057, 3.62, 7.956], [6.67, 3.876, 9.974], [7.717, 6.801, 5.726], [5.443, 2.107, 5.863], [2.614, 6.814, 5.372], [1.752, 9.341, 5.838], [2.281, 7.21, 9.931], [5.653, 4.68, 9.02], [9.348, 0.839, 7.181], [1.266, 7.563, 7.565], [6.92, 8.172, 10.554], [9.539, 5.99, 7.17], [3.376, 6.123, 7.79], [6.405, 8.085, 14.935], [9.624, 4.836, 10.854], [9.103, 8.836, 6.311], [5.286, 8.998, 14.228], [0.168, 1.742, 9.306], [10.342, 3.314, 7.21], [9.543, 1.587, 11.752], [6.905, 3.889, 11.568], [9.23, 7.217, 6.126], [3.147, 1.708, 11.581], [5.508, 8.666, 11.239], [4.463, 5.143, 10.032], [9.19, 4.599, 9.302], [0.266, 2.148, 10.874], [4.172, 0.146, 9.168], [2.796, 7.158, 11.435], [8.324, 4.637, 11.823], [10.225, 6.294, 11.13], [1.507, 7.927, 12.151], [10.31, 7.748, 11.832], [7.96, 9.428, 8.406], [1.542, 1.466, 11.544], [7.678, 0.165, 10.684], [6.523, 4.466, 5.914], [3.907, 4.44, 5.777], [3.986, 0.092, 6.023], [8.078, 9.223, 10.046], [1.427, 7.761, 5.948], [8.323, 10.082, 6.979], [5.641, 4.641, 12.29], [2.986, 5.701, 12.125], [5.176, 6.732, 6.015], [1.083, 5.178, 8.601], [6.45, 5.825, 8.132], [5.37, 0.556, 8.162], [6.832, 1.644, 18.407], [6.863, 5.179, 16.631], [6.883, 4.372, 20.721], [8.327, 7.973, 17.335], [3.491, 1.202, 14.868], [8.744, 5.682, 18.854], [6.884, 8.153, 22.1], [-0.112, 6.907, 20.518], [3.384, 4.378, 20.73], [5.134, 5.489, 21.004], [3.382, 8.156, 22.106], [0.118, 8.719, 18.143], [5.134, 0.245, 21.012], [-0.116, 4.377, 20.73], [8.633, 1.607, 22.493], [1.557, 5.276, 14.651], [1.632, 1.612, 22.5], [3.383, 2.908, 22.124], [5.134, 1.609, 22.49], [-0.185, 6.69, 17.972], [9.039, 9.835, 17.479], [1.447, 5.759, 18.853], [1.634, 9.304, 22.537], [1.633, 4.057, 22.543], [1.329, 9.574, 15.222], [7.149, 0.172, 17.06], [8.63, 4.053, 22.542], [-0.114, 9.631, 20.72], [3.376, 1.659, 20.537], [8.629, 2.883, 18.178], [1.632, 6.862, 22.484], [4.031, 2.978, 15.532], [6.882, 1.655, 20.535], [0.015, 0.747, 16.942], [3.799, 8.408, 14.334], [5.014, 5.702, 18.684], [1.669, 2.101, 14.808], [5.16, 4.146, 16.902], [9.452, 5.922, 16.196], [3.372, 6.907, 20.52], [7.274, 0.923, 15.233], [-0.115, 8.155, 22.105], [5.136, 9.3, 22.532], [1.634, 0.25, 21.018], [6.884, 9.627, 20.714], [1.7, 0.434, 18.881], [6.637, 2.592, 16.385], [3.382, 9.632, 20.72], [1.846, 9.427, 17.224], [-0.117, 2.908, 22.125], [3.486, 1.488, 18.471], [8.635, 6.857, 22.472], [0.193, 2.154, 18.348], [8.634, 5.488, 21.004], [1.633, 5.494, 21.009], [3.166, 6.585, 18.233], [5.21, 0.454, 18.929], [5.137, 4.054, 22.543], [5.068, 2.916, 18.418], [2.099, 2.884, 17.997], [5.132, 6.86, 22.471], [-0.115, 1.659, 20.538], [6.883, 2.906, 22.121], [3.428, 8.493, 17.99], [0.118, 3.64, 16.828], [8.632, 9.298, 22.53], [3.227, 0.463, 16.717], [8.619, 3.918, 16.468], [8.635, 0.244, 21.013], [5.378, 0.094, 14.812], [6.882, 6.901, 20.516], [1.946, 3.903, 15.881], [8.628, 0.509, 18.995], [8.437, 7.645, 15.09], [8.852, 9.852, 15.44], [1.584, 7.289, 16.738], [-0.058, 0.745, 14.672], [1.866, 7.43, 14.57], [3.432, 5.2, 16.701], [6.955, 6.667, 18.298], [4.332, 7.596, 11.49], [8.839, 2.327, 15.14]]}, "notes_on_the_results": {"known_limit": "Where our DFT code holds a lanthanide's 4f shell in the core, it uses pslibrary's PAW files with an added f projector. That projector was set by agreement with VASP, so a repeat in VASP isn't wholly independent. "}, "run_times": ["melt and quench of 2 cells with the learned potential PET-MAD, 64 runs (154 atoms): 1,901 to 5,498 s each on 4 vCPUs (AMD EPYC, Intel Xeon).", "r²SCAN relaxation in our DFT code, 128 runs (154 atoms): 103 to 530 s each on 16 vCPUs (AMD EPYC, Intel Xeon).", "HSE06 single point in our DFT code, 4 runs (154 atoms): 610 to 1,066 s each on 16 vCPUs (AMD EPYC, Intel Xeon)."]}